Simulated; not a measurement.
{"formula": "CoNi9Cu2", "space_group": "P4/mmm", "property": "magnetic ground state among collinear orders", "method": {"name": "r²SCAN", "program": "dft", "known_error": "On metals of V to Ni other than oxides and halides in our tests, it told rightly whether a magnet has a net moment or is an antiferromagnet in 82 of 96, made strong magnets' net moments 14% too large on average, and gave moments to 13 of 22 that have no magnetic order. Its competing phases and elements may have used any of our builds. Put on one zero, their energies agreed within 0.13 meV per atom in nine of ten, but about one magnetic run in fifty ended in another state."}, "notes": ["The moments are spins alone, and a site's is that within a sphere whose radius is about 0.4 of its atom's shortest bond.", "A label such as Ni1 counts that element's sites, in the structure's order.", "Moments that are too large can reverse the polarisation's sign, as they do in iron.", "r²SCAN puts the magnetic metals Cr, Fe and Co too low in energy beside many of their compounds, so one that has been made can seem unstable, most of all where that element is among its competing phases.", "In our tests r²SCAN made most magnetic metals' net moments too large, a few by over half. A weak moment can be several times too large, and even a large one may not be real."], "caution": "Some of these results are doubtful; see the notes after them.", "structure": {"cell": {"a": 3.495, "c": 10.469}, "sites": [["Co", "1a", 0, 0, 0], ["Ni", "1c", 0.5, 0.5, 0], ["Ni", "2e", 0, 0.5, 0.5], ["Ni", "2h", 0.5, 0.5, 0.3325], ["Ni", "4i", 0, 0.5, 0.1638], ["Cu", "2g", 0, 0, 0.3332]], "relaxed_in": "r²SCAN", "starting_structure": "a calculated one from the Alexandria database"}, "values": {"magnetic_order": "ferromagnetic", "kind_of_order_is_decided_in_this_method": true, "net_moment_μB_per_formula_unit": 7.82, "magnetisation_T": 0.71, "site_moments_μB": {"Co": 2.11, "Ni1": 0.8, "Ni2": 0.61, "Ni3": 0.65, "Ni4": 0.76}, "spin_polarisation_at_fermi_level_percent": -65, "list_of_orders": [{"order": "parallel spins", "energy_meV_per_magnetic_atom": 0}, {"order": "spins opposed in none of the Co–Ni4 pairs at 2.45 Å, none of the Ni2–Ni4 pairs at 3.52 Å and half of the Ni4–Ni4 pairs at 7.04 Å (0.7 μB on only 6/7 of the Ni)", "energy_meV_per_magnetic_atom": 6.7}, {"order": "spins opposed in none of the Co–Ni4 pairs at 2.45 Å and all of the Ni4–Ni4 pairs at 7.04 Å (0.8 μB on only 5/7 of the Ni)", "energy_meV_per_magnetic_atom": 12.1}]}, "ground_state": {"method": "r²SCAN", "program": "dft", "energy_above_hull_meV_per_atom": 38}, "notes_on_the_results": {"notes": ["By their coarse meshes of k-points, the list's energies can be several meV off.", "The polarisation is averaged over about 0.1 eV, and is negative since it favours the minority spin.", "This is the lowest state found from 13 collinear starts. The list's distances and energies, per Co or Ni atom, are from rougher runs with fewer k-points, on the structure relaxed from parallel spins. With the two compared states relaxed and with the full k-points, the best other state of short period (spins opposed in none of the Co–Ni4 pairs at 2.45 Å, half of Ni2–Ni4 at 3.52 Å and all of Ni4–Ni4 at 7.04 Å) lies 10.8 meV per Co or Ni atom higher. An order that turns over less often, as with two layers up and two down, or unevenly, as with one spin in four, lies closer to parallel spins, at +6.7 meV per Co or Ni atom in the rougher runs, but isn't counted as the best other state. The list leaves out further states, from +30 up."]}}